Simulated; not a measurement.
{"formula": "KTl2GaCl6", "space_group": "P-3m1", "property": "spin–orbit splittings at the band edges", "method": {"name": "r²SCAN with spin–orbit coupling", "program": "dft", "known_error": "In our tests on 11 semiconductors with no atom heavier than tellurium, r²SCAN's split-off energies were typically 5% under the measured ones (in Carrier and Wei, arXiv:cond-mat/0403409), while its gaps are usually too narrow, and its spin splittings have had only one test against measurement (Sakano et al., arXiv:1205.3005)."}, "notes": ["The bands, and so the gap, were made self-consistent with spin–orbit coupling, with no atom moved.", "The crystal has an inversion, which with time reversal keeps every level twofold, so no band's spins are split.", "The remaining notes are on the crystal's structure and ground state.", "Without spin–orbit coupling, the gap in r²SCAN+rVV10 of a halide of Tl or Pb is typically about 10% too narrow."], "values": {"r²SCAN_gap_without_the_coupling_eV": 3.86, "r²SCAN_gap_with_the_coupling_eV": 3.84, "valence_top_at": "M", "conduction_bottom_at": "Γ", "valence_spin_splitting_meV": 0, "valence_spin_splitting_coefficient_α_eV_Å": 0, "conduction_spin_splitting_meV": 0, "conduction_spin_splitting_coefficient_α_eV_Å": 0}, "structure": {"cell": {"a": 6.945, "c": 7.527}, "sites": [["K", "1a", 0, 0, 0], ["Tl", "2d", "1/3", "2/3", 0.3717], ["Ga", "1b", 0, 0, 0.5], ["Cl", "6i", 0.1614, 0.8386, 0.6823]], "relaxed_in": "r²SCAN+rVV10", "starting_structure": "a calculated one from the Alexandria database"}, "ground_state": {"method": "r²SCAN+rVV10", "program": "dft", "energy_above_hull_meV_per_atom": 65, "magnetic_order": "none"}, "notes_on_the_results": {"notes": ["Without the coupling, neither edge is a threefold level that lies clear of the other bands, so no split-off energy is given."]}, "run_times": {"this_property": ["r²SCAN single point, 2 runs (10 atoms): 7 s (36 k-points) and 15 s (135 k-points) on 4 vCPUs (Intel Xeon).", "r²SCAN single point with band energies, 2 runs (10 atoms, 36 k-points): 8 s (bands at 8 k-points) and 22 s (bands at 40 k-points) on 4 vCPUs (Intel Xeon).", "r²SCAN+SOC single point with band energies (10 atoms, 36 k-points, with a search for the band edges over many further k-points): 5 s on 16 vCPUs (AMD EPYC).", "Together these used 4.8 vCPU-minutes."]}}